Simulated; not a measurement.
{"formula": "CuPtSbSe3", "space_group": "P2_12_12_1", "property": "Mössbauer parameters", "of": {"nucleus": "121Sb"}, "method": {"name": "r²SCAN", "program": "dft", "known_error": "In our tests its isomer shifts missed 16 measured ones by 0.5 mm/s on average, and its quadrupole couplings missed 83 measured ones of various elements, three of them Sb's, by 10% in the median."}, "notes": ["The parameters are for atoms at rest. Velocities are for the γ ray of 37.13 keV. The coupling is eQVzz, for the ground level's tabulated quadrupole moment Q of −543 mb (Stone, IAEA, INDC(NDS)-0833, 2021).", "The isomer shift is against InSb, from the density at the nucleus by a straight line that is fitted to the measured shifts of 16 sites. In our tests that line put InSb itself at +0.47 mm/s, and not at zero. How well it ranks similar crystals hasn't been tested.", "Spin–orbit coupling is left out, which can move the gradients at and beside Pt and Sb. In our tests it moved some heavy elements' by next to nothing, and Bi's in Bi₂Se₃ by over half.", "The remaining notes are on the crystal's structure and ground state.", "r²SCAN puts Cu's and Ag's filled d levels too high, so such a compound's gap is typically 0.6 to 1.1 eV too narrow, and can close."], "caution": "The crystal's structure or ground state is in some doubt; see the notes after the results.", "values": {"sites": {"Sb": {"isomer_shift_mm_per_s": -5.22, "quadrupole_coupling_mm_per_s": 7.38, "Vzz_1e21_V_per_m2": -16.8, "asymmetry": 0.68, "Vzz_axis": "at 47° to its shortest bond (to Se)"}}}, "structure": {"cell": {"a": 5.078, "b": 7.986, "c": 13.235}, "sites": [["Cu", "4a", 0.033, 0.1142, 0.4435], ["Pt", "4a", 0.0165, 0.6403, 0.7471], ["Sb", "4a", 0.0917, 0.1287, 0.1406], ["Se", "4a", 0.2369, 0.1392, 0.9146], ["Se", "4a", 0.2447, 0.6295, 0.9119], ["Se", "4a", 0.2523, 0.6165, 0.2013]], "relaxed_in": "r²SCAN", "starting_structure": "a calculated one from the Open Quantum Materials Database"}, "ground_state": {"method": "r²SCAN", "program": "dft", "energy_above_hull_meV_per_atom": 20, "magnetic_order": "none"}, "notes_on_the_results": {"notes": ["By Löwdin's projections, Sb's valence shell holds 1.88 s and 2.61 p electrons, of which the p orbital along the axis of Vzz holds 0.96 electrons, and the two across it 0.82 each on average. These counts move charge from anions to cations, so they compare only between sites with like neighbours, and to about 0.03 electron. In our tests an imbalance of under 0.2 electron followed the gradient poorly. In a few test crystals an s electron was worth about −19 mm/s of shift, and a p electron +1.", "The remaining notes are on the crystal's structure and ground state.", "The ground state's band edges weren't searched for again with spin–orbit coupling, so its gap with that may be too wide."]}, "run_times": {"this_property": ["r²SCAN single point with electric field gradients (24 atoms, 80 k-points): 32 s on 16 vCPUs (AMD EPYC).", "r²SCAN single point (24 atoms, 80 k-points): 64 s on 16 vCPUs (AMD EPYC).", "Together these used 26 vCPU-minutes."]}}